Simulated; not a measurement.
{"formula": "C21H17ClFN3O2", "space_group": "P1", "property": "band gap", "method": {"name": "HSE06, without phonons or spin–orbit coupling, but for the values that name the coupling", "program": "dft", "known_error": "In our tests on crystals of molecules or rare-gas atoms, HSE06's gap was 2 to 4.6 eV narrower than our G₀W₀'s and 3.8 narrower than one measured band gap, though 0.3 above one edge of absorption."}, "notes": ["Coordinates of k are in the reciprocal axes of the conventional cell."], "structure": {"cell": {"a": 5.844, "b": 8.238, "c": 10.158, "alpha": 109.28, "beta": 104.48, "gamma": 91.93}, "sites": [["C", "1a", 0, 0, 0], ["C", "1a", 0.0063, 0.1147, 0.6018], ["C", "1a", 0.0698, 0.0178, 0.1457], ["C", "1a", 0.1904, 0.2293, 0.6017], ["C", "1a", 0.295, 0.6353, 0.2732], ["C", "1a", 0.3126, 0.7641, 0.406], ["C", "1a", 0.37, 0.3409, 0.7361], ["C", "1a", 0.4635, 0.6351, 0.1978], ["C", "1a", 0.5033, 0.8952, 0.4638], ["C", "1a", 0.51, 0.538, 0.6186], ["C", "1a", 0.6249, 0.1066, 0.0291], ["C", "1a", 0.6529, 0.7672, 0.2572], ["C", "1a", 0.6759, 0.8991, 0.3906], ["C", "1a", 0.7016, 0.5682, 0.868], ["C", "1a", 0.6982, 0.1263, 0.175], ["C", "1a", 0.7445, 0.5232, 0.5758], ["C", "1a", 0.7783, 0.0432, 0.9456], ["C", "1a", 0.8793, 0.0353, 0.4577], ["C", "1a", 0.9184, 0.0806, 0.2313], ["C", "1a", 0.9477, 0.5663, 0.8394], ["C", "1a", 0.9488, 0.6142, 0.7084], ["H", "1a", 0.0841, 0.6519, 0.9342], ["H", "1a", 0.1105, 0.9495, 0.9283], ["H", "1a", 0.182, 0.7609, 0.4647], ["H", "1a", 0.2396, 0.9823, 0.1931], ["H", "1a", 0.3603, 0.4703, 0.5257], ["H", "1a", 0.4474, 0.5317, 0.0953], ["H", "1a", 0.4835, 0.6746, 0.6599], ["H", "1a", 0.4584, 0.1444, 0.9806], ["H", "1a", 0.5178, 0.9959, 0.5669], ["H", "1a", 0.5869, 0.1796, 0.2457], ["H", "1a", 0.6593, 0.7014, 0.907], ["H", "1a", 0.6988, 0.5097, 0.9492], ["H", "1a", 0.7443, 0.5801, 0.4928], ["H", "1a", 0.7667, 0.3856, 0.5335], ["H", "1a", 0.7872, 0.7648, 0.2002], ["H", "1a", 0.9765, 0.0888, 0.6937], ["H", "1a", 0.9935, 0.434, 0.8187], ["O", "1a", 0.0987, 0.7223, 0.7108], ["O", "1a", 0.3752, 0.3134, 0.8493], ["N", "1a", 0.1811, 0.2214, 0.4668], ["N", "1a", 0.52, 0.4696, 0.7349], ["N", "1a", 0.9925, 0.1039, 0.3813], ["Cl", "1a", 0.0613, 0.4679, 0.2013], ["F", "1a", 0.7073, 0.0208, 0.8031]], "relaxed_in": "r²SCAN+rVV10", "starting_structure": "a measured one from the Crystallography Open Database"}, "values": {"band_gap_eV": 4.41, "gap_type": "indirect, but nearly direct", "valence_top_at": "zone-boundary point k = (0, 0, 0.5)", "conduction_bottom_at": "zone-boundary point k = (0.5, 0, −0.5)", "least_direct_gap_eV": 4.44, "least_direct_gap_at": "Γ", "band_gap_with_spin_orbit_eV": 4.41}, "ground_state": {"method": "r²SCAN+rVV10", "program": "dft", "energy_above_hull_meV_per_atom": 278, "band_gap_eV": 3.62, "magnetic_order": "none"}, "notes_on_the_results": {"notes": ["Spin–orbit coupling doesn't change the gap in r²SCAN on this structure, and so is taken not to change HSE06's."]}, "run_times": {"this_property": ["HSE06 single point with band energies (45 atoms, 18 k-points, bands at 6 k-points): 35 s on 16 vCPUs (AMD EPYC).", "r²SCAN single point, 2 runs (45 atoms): 12 s (36 k-points) and 27 s (112 k-points) on 16 vCPUs (AMD EPYC).", "r²SCAN single point with band energies, 2 runs (45 atoms, 36 k-points): 14 s (bands at 14 k-points) and 35 s (bands at 116 k-points) on 16 vCPUs (AMD EPYC).", "r²SCAN+SOC single point with band energies (45 atoms, 36 k-points, with a search for the band edges over many further k-points): 86 s on 16 vCPUs (AMD EPYC).", "Together these used 56 vCPU-minutes.", "Of these, the runs added for a study of the band edges with spin–orbit coupling (methods run: r²SCAN, r²SCAN+SOC) used 46 vCPU-minutes.", "A calculation may also rest on runs that weren't added for it."]}}